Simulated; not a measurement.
{"formula": "Sr2AlRuO6", "space_group": "Fm-3m", "property": "infrared spectrum", "method": {"name": "r²SCAN, from the harmonic vibrations at Γ and the Born charges, with those charges from Berry phases, and with the electronic permittivity in HSE06", "program": "dft", "known_error": "In our tests of r²SCAN on 200 measured infrared and Raman lines of 41 crystals, half of the frequencies were within 1.6% and nine in ten within 7%, soft ones worst, but no intensity was compared with a measurement; none of those tests was on a magnet."}, "notes": ["In our tests HSE06's electronic permittivity was 5% below the measured one in MnO, and 7 to 25% below PBEsol+U's in four oxides.", "By symmetry, the optical modes are A1g + Eg + 2T2g, seen in Raman spectra alone; 4T1u, seen in infrared spectra alone; and T1g + T2u, seen in neither.", "Only a few kinds of bond are examined in naming a mode's motion, so it may also stretch others.", "The magnetic order has less symmetry than the atoms, and the modes are averaged over its domains, so any splitting that it causes is left out.", "The lines are at their harmonic, transverse frequencies. Stability away from Γ wasn't calculated. Intensities are areas, averaged over directions and for a mole of the formula as it's written. A relative one has the largest as 100, and is null where symmetry forbids the line. Only the main shares of the kinetic energy are given.", "The remaining notes are on the crystal's structure and ground state.", "r²SCAN can choose the wrong magnetic order, or give one to a crystal that really has none."], "caution": "The crystal's structure or ground state is in some doubt; see the notes after the results.", "values": {"infrared_active_lines": 4, "strongest_line_cm-1": 331, "its_intensity_km_per_mol": 7016, "total_intensity_km_per_mol": 12595, "highest_polar_longitudinal_frequency_cm-1": 788, "lines": [{"frequency_cm-1": 52, "symmetry": "T1g", "relative_intensity": null, "raman_active": false, "kinetic_energy": "O 100%"}, {"frequency_cm-1": 150, "symmetry": "T2g", "relative_intensity": null, "raman_active": true, "kinetic_energy": "Sr 100%"}, {"frequency_cm-1": 161, "symmetry": "T1u", "relative_intensity": 16, "raman_active": false, "kinetic_energy": "Sr 56%, O 22%, Ru 20%"}, {"frequency_cm-1": 295, "symmetry": "T2u", "relative_intensity": null, "raman_active": false, "kinetic_energy": "O 100%"}, {"frequency_cm-1": 331, "symmetry": "T1u", "relative_intensity": 100, "raman_active": false, "kinetic_energy": "O 55%, Al 23%, Ru 22%"}, {"frequency_cm-1": 417, "symmetry": "T1u", "relative_intensity": 7, "raman_active": false, "kinetic_energy": "Al 68%, Ru 26%", "motion": "stretches Al–O"}, {"frequency_cm-1": 429, "symmetry": "T2g", "relative_intensity": null, "raman_active": true, "kinetic_energy": "O 100%"}, {"frequency_cm-1": 558, "symmetry": "Eg", "relative_intensity": null, "raman_active": true, "kinetic_energy": "O 100%", "motion": "stretches Ru–O and Al–O"}, {"frequency_cm-1": 635, "symmetry": "T1u", "relative_intensity": 57, "raman_active": false, "kinetic_energy": "O 93%", "motion": "stretches Ru–O"}, {"frequency_cm-1": 820, "symmetry": "A1g", "relative_intensity": null, "raman_active": true, "kinetic_energy": "O 100%", "motion": "stretches Ru–O and Al–O"}]}, "structure": {"cell": {"a": 7.695}, "sites": [["Sr", "8c", 0.25, 0.25, 0.25], ["Al", "4a", 0, 0, 0], ["Ru", "4b", 0.5, 0.5, 0.5], ["O", "24e", 0.2471, 0, 0]], "relaxed_in": "r²SCAN", "starting_structure": "a calculated one from the Alexandria database"}, "ground_state": {"method": "r²SCAN", "program": "dft", "energy_above_hull_meV_per_atom": 0, "magnetic_order": "antiferromagnetic"}, "notes_on_the_results": {"notes": ["The Born charges, as means over directions and each element's atoms, are 2.54 for Sr, 4.87 for Al, 5.63 for Ru and −2.60 for O. A line's dipole needn't follow from the mean Born charges, since their principal values run from −4.12 to −1.84 for O. A flat surface's strongest phonon polariton, at which the permittivity is −1, lies at 758 cm⁻¹, and most of its motion is that of lines of higher frequency than the one at 331 cm⁻¹.", "The remaining notes are on the crystal's structure and ground state.", "Without a U, the gap in r²SCAN of a compound with moments on an open d shell can be several times too narrow.", "The ground state leaves out spin–orbit coupling, which is strong on Ru, and can change or remove the moments, and with them the order and any gap."]}, "run_times": {"this_property": ["r²SCAN finite-difference Γ-point phonons with their ground state (20 atoms, 96 k-points, spin-polarised): 2.4 min on 16 vCPUs (Intel Xeon).", "r²SCAN single point with Berry-phase polarisation, 13 runs (20 atoms, 245 k-points, spin-polarised): 9 to 49 s each on 16 vCPUs, summing to 5.9 min.", "HSE06 single point (20 atoms, 36 k-points, spin-polarised): 34 s on 16 vCPUs (Intel Xeon).", "HSE06 DFPT permittivity and Born charges with their ground state (20 atoms, 36 k-points, further k-points of its own for the field's response, spin-polarised): 5.0 min on 32 vCPUs (Intel Xeon).", "Together these used 5.0 vCPU-hours."]}}